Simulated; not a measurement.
{"series": "Fluorite oxides with 2 Ce on cation sites, in a cell of 32 formula units, as a (001) film at +3% strain", "what_changes": "the host", "about": "These values are gathered from the members' own records, and the series may have further members that aren't given here. A pair of members is compared in the methods that have both. The methods disagree on it if two put it in opposite orders, each by more than any stated margin, and it's otherwise too close to tell if one is within that margin. Signs are counted likewise. A percentage is null where the mean size is within the margin. Agreement between methods doesn't show that they're right.", "quantities": [{"quantity": "the monoclinic (P2₁/c) phase's energy over that of the polar phase in the film's named orientation, in meV per formula unit", "methods_and_checks": ["DFT, from structures that the learned potential PET-MAD proposed. Each semilocal functional has its own relaxations, and any other method is a single point on those of r²SCAN+rVV10. A film is a bulk cell, strained from its own composition's stress-free polar phase. This phase takes its lowest orientation on that plane in r²SCAN+rVV10, while the polar one that it's set against isn't turned. The other methods mostly keep that orientation, which needn't be their lowest. The nearest checks against measurements follow, for r²SCAN+rVV10. The tetragonal phase's energy over the monoclinic's at 0 K, against the heats of that change in hot HfO2 and ZrO2: 28% too high on 2 values (mark 30%); the change is 98% off. This missed our marks. Whether the dopants with which one lab found a high remanent polarisation (Y, La, Sr, Ba, Nd, Sm and Er) favour polar over monoclinic HfO2, at 6.25%, more than those with a low one (Al, Ga, In, Mg, Co and Ni): 42 of 42 pairs go the right way. This met our marks. The order within either group wasn't tested. Which way HfO2's phases move with more Y, Sr, Ba, Mg or Ce, against experiment: 5 of 6 go the right way. This met our marks. The wrong one is Mg's."], "members": [{"member": "Hf0.5Zr0.5O2", "r²SCAN+rVV10": -88.7, "r²SCAN": -102.6, "PBEsol": -105.7, "LDA": -97.2, "HSE06": -115.0}, {"member": "HfO2", "r²SCAN+rVV10": -95.1, "r²SCAN": -109.4, "PBEsol": -110.6, "LDA": -102.9, "HSE06": -114.1}, {"member": "ZrO2", "r²SCAN+rVV10": -82.9, "r²SCAN": -96.5, "PBEsol": -101.4, "LDA": -92.1, "HSE06": -116.1}], "agreement": {"margin": 2.0, "all methods": {"on_each_member's_sign": {"agree": 3, "disagree": 0}, "on_each_pair's_order": {"agree": 0, "disagree": 0, "too_close_to_tell": 3}}, "r²SCAN against r²SCAN+rVV10": {"on_each_member's_sign": {"agree": 3, "disagree": 0}, "on_each_pair's_order": {"agree": 3, "disagree": 0}, "mean_difference": -13.9, "mean_absolute_difference_as_percent_of_the_mean_size": 15.7, "mean_absolute_difference_in_changes_between_members_as_percent_of_their_mean_size": 5.7}, "PBEsol against r²SCAN+rVV10": {"on_each_member's_sign": {"agree": 3, "disagree": 0}, "on_each_pair's_order": {"agree": 3, "disagree": 0}, "mean_difference": -17.0, "mean_absolute_difference_as_percent_of_the_mean_size": 19.1, "mean_absolute_difference_in_changes_between_members_as_percent_of_their_mean_size": 24.6}, "LDA against r²SCAN+rVV10": {"on_each_member's_sign": {"agree": 3, "disagree": 0}, "on_each_pair's_order": {"agree": 3, "disagree": 0}, "mean_difference": -8.5, "mean_absolute_difference_as_percent_of_the_mean_size": 9.6, "mean_absolute_difference_in_changes_between_members_as_percent_of_their_mean_size": 11.5}, "HSE06 against r²SCAN+rVV10": {"on_each_member's_sign": {"agree": 3, "disagree": 0}, "on_each_pair's_order": {"agree": 0, "disagree": 0, "too_close_to_tell": 3}, "mean_difference": -26.2, "mean_absolute_difference_as_percent_of_the_mean_size": 29.4, "mean_absolute_difference_in_changes_between_members_as_percent_of_their_mean_size": 116.4}}}, {"quantity": "the best-oriented polar phase's energy over that of the polar phase in the film's named orientation, in meV per formula unit", "methods_and_checks": ["DFT, from structures that the learned potential PET-MAD proposed. Each semilocal functional has its own relaxations, and any other method is a single point on those of r²SCAN+rVV10. A film is a bulk cell, strained from its own composition's stress-free polar phase. This phase takes its lowest orientation on that plane in r²SCAN+rVV10, while the polar one that it's set against isn't turned. The other methods mostly keep that orientation, which needn't be their lowest. The nearest checks against measurements follow, for r²SCAN+rVV10. The tetragonal phase's energy over the monoclinic's at 0 K, against the heats of that change in hot HfO2 and ZrO2: 28% too high on 2 values (mark 30%); the change is 98% off. This missed our marks. Whether the dopants with which one lab found a high remanent polarisation (Y, La, Sr, Ba, Nd, Sm and Er) favour polar over monoclinic HfO2, at 6.25%, more than those with a low one (Al, Ga, In, Mg, Co and Ni): 42 of 42 pairs go the right way. This met our marks. The order within either group wasn't tested. Which way HfO2's phases move with more Y, Sr, Ba, Mg or Ce, against experiment: 5 of 6 go the right way. This met our marks. The wrong one is Mg's."], "members": [{"member": "Hf0.5Zr0.5O2", "r²SCAN+rVV10": -21.0, "r²SCAN": -21.3, "PBEsol": -19.2, "LDA": -18.8, "HSE06": -20.9}, {"member": "HfO2", "r²SCAN+rVV10": -23.0, "r²SCAN": -23.5, "PBEsol": -20.8, "LDA": -20.4, "HSE06": -20.7}, {"member": "ZrO2", "r²SCAN+rVV10": -19.5, "r²SCAN": -19.5, "PBEsol": -17.9, "LDA": -17.6, "HSE06": -21.3}], "agreement": {"margin": 2.0, "all methods": {"on_each_member's_sign": {"agree": 3, "disagree": 0}, "on_each_pair's_order": {"agree": 0, "disagree": 0, "too_close_to_tell": 3}}, "r²SCAN against r²SCAN+rVV10": {"on_each_member's_sign": {"agree": 3, "disagree": 0}, "on_each_pair's_order": {"agree": 1, "disagree": 0, "too_close_to_tell": 2}, "mean_difference": -0.267, "mean_absolute_difference_as_percent_of_the_mean_size": 1.3, "mean_absolute_difference_in_changes_between_members_as_percent_of_their_mean_size": 14.3}, "PBEsol against r²SCAN+rVV10": {"on_each_member's_sign": {"agree": 3, "disagree": 0}, "on_each_pair's_order": {"agree": 1, "disagree": 0, "too_close_to_tell": 2}, "mean_difference": 1.87, "mean_absolute_difference_as_percent_of_the_mean_size": 8.8, "mean_absolute_difference_in_changes_between_members_as_percent_of_their_mean_size": 17.1}, "LDA against r²SCAN+rVV10": {"on_each_member's_sign": {"agree": 3, "disagree": 0}, "on_each_pair's_order": {"agree": 1, "disagree": 0, "too_close_to_tell": 2}, "mean_difference": 2.23, "mean_absolute_difference_as_percent_of_the_mean_size": 10.6, "mean_absolute_difference_in_changes_between_members_as_percent_of_their_mean_size": 20.0}, "HSE06 against r²SCAN+rVV10": {"on_each_member's_sign": {"agree": 3, "disagree": 0}, "on_each_pair's_order": {"agree": 0, "disagree": 0, "too_close_to_tell": 3}, "mean_difference": 0.2, "mean_absolute_difference_as_percent_of_the_mean_size": 6.6, "mean_absolute_difference_in_changes_between_members_as_percent_of_their_mean_size": 117.1}}}, {"quantity": "the polar phase's gap, in eV", "methods_and_checks": ["DFT, from structures that the learned potential PET-MAD proposed. Each semilocal functional has its own relaxations, and any other method is a single point on those of r²SCAN+rVV10. A film is a bulk cell, strained from its own composition's stress-free polar phase. The gap counts a defect's level. The nearest checks against measurements follow. The HSE06 gap, against a film of Hf0.5Zr0.5O2: 6% too high on 1 value (mark 10%). This met our marks."], "members": [{"member": "Hf0.5Zr0.5O2", "r²SCAN+rVV10": 2.23, "r²SCAN": 2.22, "PBEsol": 1.97, "LDA": 2.01, "HSE06": 3.8}, {"member": "HfO2", "r²SCAN+rVV10": 2.23, "r²SCAN": 2.21, "PBEsol": 1.96, "LDA": 2.01, "HSE06": 3.81}, {"member": "ZrO2", "r²SCAN+rVV10": 2.24, "r²SCAN": 2.22, "PBEsol": 1.98, "LDA": 2.02, "HSE06": 3.8}], "agreement": {"margin": 0.03, "all methods": {"on_each_member's_sign": {"agree": 3, "disagree": 0}, "on_each_pair's_order": {"agree": 0, "disagree": 0, "too_close_to_tell": 3}}, "r²SCAN against r²SCAN+rVV10": {"on_each_member's_sign": {"agree": 3, "disagree": 0}, "on_each_pair's_order": {"agree": 0, "disagree": 0, "too_close_to_tell": 3}, "mean_difference": -0.0167, "mean_absolute_difference_as_percent_of_the_mean_size": 0.7, "mean_absolute_difference_in_changes_between_members_as_percent_of_their_mean_size": null}, "PBEsol against r²SCAN+rVV10": {"on_each_member's_sign": {"agree": 3, "disagree": 0}, "on_each_pair's_order": {"agree": 0, "disagree": 0, "too_close_to_tell": 3}, "mean_difference": -0.263, "mean_absolute_difference_as_percent_of_the_mean_size": 11.8, "mean_absolute_difference_in_changes_between_members_as_percent_of_their_mean_size": null}, "LDA against r²SCAN+rVV10": {"on_each_member's_sign": {"agree": 3, "disagree": 0}, "on_each_pair's_order": {"agree": 0, "disagree": 0, "too_close_to_tell": 3}, "mean_difference": -0.22, "mean_absolute_difference_as_percent_of_the_mean_size": 9.9, "mean_absolute_difference_in_changes_between_members_as_percent_of_their_mean_size": null}, "HSE06 against r²SCAN+rVV10": {"on_each_member's_sign": {"agree": 3, "disagree": 0}, "on_each_pair's_order": {"agree": 0, "disagree": 0, "too_close_to_tell": 3}, "mean_difference": 1.57, "mean_absolute_difference_as_percent_of_the_mean_size": 70.3, "mean_absolute_difference_in_changes_between_members_as_percent_of_their_mean_size": null}}}, {"quantity": "the barrier to uniform reversal across the cation planes, in meV per formula unit", "methods_and_checks": ["DFT, from structures that the learned potential PET-MAD proposed. Each semilocal functional has its own relaxations, and any other method is a single point on those of r²SCAN+rVV10. A film is a bulk cell, strained from its own composition's stress-free polar phase. A barrier is its top over the starting state, so it leaves out the larger climb from any lower structure on the way. Barriers have no measured values. The nearest checks against measurements follow, for r²SCAN+rVV10. The steepest slope of a uniform reversal's energy against its polarisation, on the route where it's least, against the coercive fields along c of (111) HfO2 films with Ce, Y or Zr: 7.7 times as large on 5 values (mark 50%). This missed our marks. Films switch by nuclei and moving walls."], "members": [{"member": "Hf0.5Zr0.5O2", "r²SCAN+rVV10": 157.8, "r²SCAN": 182.8, "PBEsol": 158.6, "LDA": 139.8, "HSE06": 204.0}, {"member": "HfO2", "r²SCAN+rVV10": 172.5, "r²SCAN": 198.2, "PBEsol": 172.4, "LDA": 154.4, "HSE06": 214.9}, {"member": "ZrO2", "r²SCAN+rVV10": 144.2, "r²SCAN": 169.0, "PBEsol": 145.7, "LDA": 125.9, "HSE06": 194.8}], "agreement": {"margin": 2.0, "all methods": {"on_each_member's_sign": {"agree": 3, "disagree": 0}, "on_each_pair's_order": {"agree": 3, "disagree": 0}}, "r²SCAN against r²SCAN+rVV10": {"on_each_member's_sign": {"agree": 3, "disagree": 0}, "on_each_pair's_order": {"agree": 3, "disagree": 0}, "mean_difference": 25.2, "mean_absolute_difference_as_percent_of_the_mean_size": 15.9, "mean_absolute_difference_in_changes_between_members_as_percent_of_their_mean_size": 3.2}, "PBEsol against r²SCAN+rVV10": {"on_each_member's_sign": {"agree": 3, "disagree": 0}, "on_each_pair's_order": {"agree": 3, "disagree": 0}, "mean_difference": 0.733, "mean_absolute_difference_as_percent_of_the_mean_size": 0.5, "mean_absolute_difference_in_changes_between_members_as_percent_of_their_mean_size": 5.7}, "LDA against r²SCAN+rVV10": {"on_each_member's_sign": {"agree": 3, "disagree": 0}, "on_each_pair's_order": {"agree": 3, "disagree": 0}, "mean_difference": -18.1, "mean_absolute_difference_as_percent_of_the_mean_size": 11.5, "mean_absolute_difference_in_changes_between_members_as_percent_of_their_mean_size": 1.1}, "HSE06 against r²SCAN+rVV10": {"on_each_member's_sign": {"agree": 3, "disagree": 0}, "on_each_pair's_order": {"agree": 3, "disagree": 0}, "mean_difference": 46.4, "mean_absolute_difference_as_percent_of_the_mean_size": 29.3, "mean_absolute_difference_in_changes_between_members_as_percent_of_their_mean_size": 29.0}}}, {"quantity": "the barrier on the lowest free path found, in meV per formula unit", "methods_and_checks": ["DFT, from structures that the learned potential PET-MAD proposed. Each semilocal functional has its own relaxations, and any other method is a single point on those of r²SCAN+rVV10. A film is a bulk cell, strained from its own composition's stress-free polar phase. A barrier is its top over the starting state, so it leaves out the larger climb from any lower structure on the way. On a free path the rows of atoms needn't reverse in step, so its barrier depends on the cell's size. The main method is r²SCAN+rVV10. The other methods have only the saddle that is highest in the main one. Barriers have no measured values. The nearest checks against measurements follow, for r²SCAN+rVV10. The steepest slope of a uniform reversal's energy against its polarisation, on the route where it's least, against the coercive fields along c of (111) HfO2 films with Ce, Y or Zr: 7.7 times as large on 5 values (mark 50%). This missed our marks. Films switch by nuclei and moving walls."], "members": [{"member": "Hf0.5Zr0.5O2", "note": "Its rows are in step at its top. Its own record lists a doubt. In PET-MAD the free path passes through a structure 90 meV per formula unit below both polar states. The barrier that is given counts from the start, and the climb out of that structure is larger. The structure found as the free path's top lies no higher than an end of its path in HSE06 (-2.1 meV per formula unit), so it's no top there, and isn't given as a barrier.", "r²SCAN+rVV10": 6.2, "r²SCAN": 0.6, "PBEsol": 4.8, "LDA": 11.2}, {"member": "HfO2", "note": "Its rows are in step at its top. Its own record lists a doubt. In PET-MAD the free path passes through a structure 104 meV per formula unit below both polar states. The barrier that is given counts from the start, and the climb out of that structure is larger. The structure found as the free path's top lies no higher than an end of its path in HSE06 (-0.1 meV per formula unit), so it's no top there, and isn't given as a barrier.", "r²SCAN+rVV10": 6.5, "r²SCAN": 0.7, "PBEsol": 5.1, "LDA": 12.0}, {"member": "ZrO2", "note": "Its rows are in step at its top. Its own record lists a doubt. In PET-MAD the free path passes through a structure 89 meV per formula unit below both polar states. The barrier that is given counts from the start, and the climb out of that structure is larger. The structure found as the free path's top lies no higher than an end of its path in HSE06 (-3.1 meV per formula unit), so it's no top there, and isn't given as a barrier.", "r²SCAN+rVV10": 6.2, "r²SCAN": 1.8, "PBEsol": 5.0, "LDA": 11.6}], "agreement": {"margin": 2.0, "all methods": {"on_each_member's_sign": {"agree": 0, "disagree": 0, "too_close_to_tell": 3}, "on_each_pair's_order": {"agree": 0, "disagree": 0, "too_close_to_tell": 3}}, "r²SCAN against r²SCAN+rVV10": {"on_each_member's_sign": {"agree": 0, "disagree": 0, "too_close_to_tell": 3}, "on_each_pair's_order": {"agree": 0, "disagree": 0, "too_close_to_tell": 3}, "mean_difference": -5.27, "mean_absolute_difference_as_percent_of_the_mean_size": 83.6, "mean_absolute_difference_in_changes_between_members_as_percent_of_their_mean_size": null}, "PBEsol against r²SCAN+rVV10": {"on_each_member's_sign": {"agree": 3, "disagree": 0}, "on_each_pair's_order": {"agree": 0, "disagree": 0, "too_close_to_tell": 3}, "mean_difference": -1.33, "mean_absolute_difference_as_percent_of_the_mean_size": 21.2, "mean_absolute_difference_in_changes_between_members_as_percent_of_their_mean_size": null}, "LDA against r²SCAN+rVV10": {"on_each_member's_sign": {"agree": 3, "disagree": 0}, "on_each_pair's_order": {"agree": 0, "disagree": 0, "too_close_to_tell": 3}, "mean_difference": 5.3, "mean_absolute_difference_as_percent_of_the_mean_size": 84.1, "mean_absolute_difference_in_changes_between_members_as_percent_of_their_mean_size": null}}}, {"quantity": "the polarisation that reverses by the tetragonal structure, in μC/cm²", "methods_and_checks": ["DFT, from structures that the learned potential PET-MAD proposed. Each semilocal functional has its own relaxations, and any other method is a single point on those of r²SCAN+rVV10. A film is a bulk cell, strained from its own composition's stress-free polar phase. The nearest checks against measurements follow, for r²SCAN+rVV10. The polarisation by the tetragonal route, against spontaneous ones inferred from Y-doped HfO2 films: 12% off on 3 values (mark 20%). This met our marks. That polarisation, against √3 times the remanent one of (111) HfO2 films with Ce, Y or Zr: 2.1 times as large on 5 values (mark 20%); the changes are 46% off; 2 of 2 go the right way. This missed our marks. A remanent value counts only the part of a film that is polar and switches."], "members": [{"member": "Hf0.5Zr0.5O2", "r²SCAN+rVV10": 38.7, "r²SCAN": 34.5, "PBEsol": 39.4, "LDA": 44.1}, {"member": "HfO2", "r²SCAN+rVV10": 39.4, "r²SCAN": 34.9, "PBEsol": 39.8, "LDA": 44.5}, {"member": "ZrO2", "r²SCAN+rVV10": 37.8, "r²SCAN": 33.9, "PBEsol": 38.9, "LDA": 43.7}], "agreement": {"margin": 0.3, "all methods": {"on_each_member's_sign": {"agree": 3, "disagree": 0}, "on_each_pair's_order": {"agree": 3, "disagree": 0}}, "r²SCAN against r²SCAN+rVV10": {"on_each_member's_sign": {"agree": 3, "disagree": 0}, "on_each_pair's_order": {"agree": 3, "disagree": 0}, "mean_difference": -4.2, "mean_absolute_difference_as_percent_of_the_mean_size": 10.9, "mean_absolute_difference_in_changes_between_members_as_percent_of_their_mean_size": 37.5}, "PBEsol against r²SCAN+rVV10": {"on_each_member's_sign": {"agree": 3, "disagree": 0}, "on_each_pair's_order": {"agree": 3, "disagree": 0}, "mean_difference": 0.733, "mean_absolute_difference_as_percent_of_the_mean_size": 1.9, "mean_absolute_difference_in_changes_between_members_as_percent_of_their_mean_size": 43.8}, "LDA against r²SCAN+rVV10": {"on_each_member's_sign": {"agree": 3, "disagree": 0}, "on_each_pair's_order": {"agree": 3, "disagree": 0}, "mean_difference": 5.47, "mean_absolute_difference_as_percent_of_the_mean_size": 14.2, "mean_absolute_difference_in_changes_between_members_as_percent_of_their_mean_size": 50.0}}}, {"quantity": "the polarisation that reverses across the cation planes, in μC/cm²", "methods_and_checks": ["DFT, from structures that the learned potential PET-MAD proposed. Each semilocal functional has its own relaxations, and any other method is a single point on those of r²SCAN+rVV10. A film is a bulk cell, strained from its own composition's stress-free polar phase. The nearest checks against measurements follow, for r²SCAN+rVV10. The polarisation by the tetragonal route, against spontaneous ones inferred from Y-doped HfO2 films: 12% off on 3 values (mark 20%). This met our marks. That polarisation, against √3 times the remanent one of (111) HfO2 films with Ce, Y or Zr: 2.1 times as large on 5 values (mark 20%); the changes are 46% off; 2 of 2 go the right way. This missed our marks. A remanent value counts only the part of a film that is polar and switches."], "members": [{"member": "Hf0.5Zr0.5O2", "r²SCAN+rVV10": 74.6, "r²SCAN": 78.2, "PBEsol": 74.2, "LDA": 71.2}, {"member": "HfO2", "r²SCAN+rVV10": 74.7, "r²SCAN": 78.6, "PBEsol": 74.4, "LDA": 71.6}, {"member": "ZrO2", "r²SCAN+rVV10": 74.5, "r²SCAN": 77.9, "PBEsol": 74.1, "LDA": 71.0}], "agreement": {"margin": 0.3, "all methods": {"on_each_member's_sign": {"agree": 3, "disagree": 0}, "on_each_pair's_order": {"agree": 0, "disagree": 0, "too_close_to_tell": 3}}, "r²SCAN against r²SCAN+rVV10": {"on_each_member's_sign": {"agree": 3, "disagree": 0}, "on_each_pair's_order": {"agree": 0, "disagree": 0, "too_close_to_tell": 3}, "mean_difference": 3.63, "mean_absolute_difference_as_percent_of_the_mean_size": 4.9, "mean_absolute_difference_in_changes_between_members_as_percent_of_their_mean_size": null}, "PBEsol against r²SCAN+rVV10": {"on_each_member's_sign": {"agree": 3, "disagree": 0}, "on_each_pair's_order": {"agree": 0, "disagree": 0, "too_close_to_tell": 3}, "mean_difference": -0.367, "mean_absolute_difference_as_percent_of_the_mean_size": 0.5, "mean_absolute_difference_in_changes_between_members_as_percent_of_their_mean_size": null}, "LDA against r²SCAN+rVV10": {"on_each_member's_sign": {"agree": 3, "disagree": 0}, "on_each_pair's_order": {"agree": 0, "disagree": 0, "too_close_to_tell": 3}, "mean_difference": -3.33, "mean_absolute_difference_as_percent_of_the_mean_size": 4.5, "mean_absolute_difference_in_changes_between_members_as_percent_of_their_mean_size": null}}}]}